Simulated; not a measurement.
{"formula": "MgPd2CuGa2", "space_group": "P-3m1", "property": "electric field gradients and quadrupole couplings", "method": {"name": "r²SCAN", "program": "our DFT code", "known_error": "In our tests on 74 crystals, 83 quadrupole couplings of various elements lay typically 10% from the measured ones, and within 25% four times in five, though small ones can be far off."}, "notes": ["The gradients are for atoms at rest. Vzz is the tensor's principal value of largest size. A coupling is the size of eQVzz/h, for the isotope's tabulated quadrupole moment Q (Stone, IAEA, INDC(NDS)-0833, 2021).", "The gradient at Pd is what is left of large parts that cancel. In our repeats of gradients over 0.3 × 10²¹ V/m² that passed our other checks, our DFT code's and VASP's sizes differed by over a quarter at 3 of 36 sites of Pd and 12 of 55 of Pt."], "caution": "Some of these results are doubtful; see the notes after them.", "values": {"sites": {"Mg": {"Vzz_1e21_V_per_m2": -0.11, "asymmetry": 0.0, "isotope": "25Mg", "quadrupole_coupling_size_MHz": 0.506, "highest_NQR_line_MHz": 0.152}, "Pd": {"Vzz_1e21_V_per_m2": 1.32, "asymmetry": 0.0, "isotope": "105Pd", "quadrupole_coupling_size_MHz": 21.1, "highest_NQR_line_MHz": 6.34}, "Cu": {"Vzz_1e21_V_per_m2": 0.47, "asymmetry": 0.0, "Vzz_axis": "along c (towards a neighbouring Mg)", "isotope": "63Cu", "quadrupole_coupling_size_MHz": 2.5, "highest_NQR_line_MHz": 1.25}, "Ga": {"Vzz_1e21_V_per_m2": 1.05, "asymmetry": 0.0, "isotope": "69Ga", "quadrupole_coupling_size_MHz": 4.36, "highest_NQR_line_MHz": 2.18}}}, "structure": {"cell": {"a": 4.34, "c": 5.351}, "sites": [["Mg", "1a", 0, 0, 0], ["Pd", "2d", "1/3", "2/3", 0.2055], ["Cu", "1b", 0, 0, 0.5], ["Ga", "2d", "1/3", "2/3", 0.6872]], "relaxed_in": "r²SCAN", "starting_structure": "a calculated one from the Alexandria database"}, "ground_state": {"method": "r²SCAN", "program": "our DFT code", "energy_above_hull_meV_per_atom": 38, "magnetic_order": "none"}, "notes_on_the_results": {"notes": ["At Cu, a coarser mesh of k-points changes the gradient by 18%.", "By Löwdin's projections, Cu's d orbitals hold 9.76 electrons, and dxy + dx²−y² − (dxz + dyz)/2 − dz² is −0.02, with z along the axis of Vzz. These counts move charge from anions to cations, so they compare only between sites with like neighbours, and to about 0.03 electron. A positive imbalance makes Vzz more positive, but uneven p orbitals, which aren't counted, often outweigh it.", "At Mg, Pd and Ga, a coarser mesh of k-points may change the gradient by up to a quarter, or by 0.04 × 10²¹ V/m² where it is small."]}, "run_times": {"this_property": ["Our DFT code, r²SCAN single point with electric field gradients (6 atoms, 5,445 k-points): 15 s on 16 vCPUs (AMD EPYC).", "Our DFT code, r²SCAN single point with electric field gradients (6 atoms, 2,304 k-points): 23 s on 4 vCPUs (AMD EPYC).", "Our DFT code, r²SCAN single point (6 atoms, 1,152 k-points): 17 s on 4 vCPUs (AMD EPYC).", "Together these used 6.7 vCPU-minutes."]}}